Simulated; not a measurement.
{"film": "amorphous In–Ga–Zn oxide (In:Ga:Zn = 5:1:3)", "defect": "one added Cl", "series": "Added Cl atoms in amorphous In–Ga–Zn oxide (In:Ga:Zn = 5:1:3), from site to site", "method": "Plane-wave PAW DFT in our DFT code, at the one k-point (¼, ¼, ¼) and at the film's own fixed lattice. r²SCAN found the structures, with the middle of a smooth cutoff at 330 eV in the searches and then at 540 eV. HSE06, DD-PBE0 and HISS are single points at those structures, at 510 eV. DD-PBE0 has 1/ε∞ = 0.255 of exact exchange, by the film's calculated ε∞, and HISS is a double range-separated hybrid. An even number of electrons was relaxed without spin, and then tested for a lower magnetic state in r²SCAN, but not in the hybrids. \"HSE06, relaxed\" is no single point, but has each structure converged again in HSE06. At each charge DFT relaxed starting structures about the site. Where a first round of those gave a form of the wanted sort, with an even number of electrons, a learned potential proposed more. The lowest form of that sort was taken, which needn't be the lowest in the cell. Where hops were searched, it then settled, step by step, into any lower minimum that it reaches with its charge kept, either over less than 0.2 eV or, if that minimum is no hop away, by a way no higher than its lowest hop. The film wasn't annealed about it. Only the ion Cl⁻ was searched, between the film's atoms or in the place of an O that it pushes out. The first starts lay within about 3.5 Å of the chosen O, and were followed wherever they relaxed to. A formation energy has the Fermi level at the same method's conduction edge, counts Cl from ½Cl₂ at rest, and has Kumagai and Oba's correction for a charge's images. The edges are from a 2×2×2 mesh through Γ. Electrons that spread over more than a quarter of the atoms are the band's, and give no value. Atoms' charges and spins, lengths and harmonic wavenumbers are r²SCAN's, the last with all but the defect's own atoms held. A free energy adds the ideal gases, those atoms' modes and an O₂'s spin states, less the chosen O's three modes for each O of the film that those atoms include or replace, and no other change in the film's vibrations or edges. To see whether the glass itself had relaxed, each of r²SCAN's forms was undone and relaxed, which can miss a gain. A form one hop away wasn't, and may include one. It's the end of a hop that was recorded, and others may end lower. In, Ga and Zn count as bonded to O, F or N within 2.65, 2.35 and 2.5 Å, and to Cl within 0.35 more. Two anions are bonded within 2.1 Å, or 2.3 with Cl. A metal's count of O leaves out an added O₂. Its bond to O is broken or made if it passes that length by 0.15 Å on both sides. Coordinates are in Å from the middle of the defect's anions, or from the O that has most of a lone hole, as are a form's distances to the chosen site and to other forms. The film's change leaves out any atom that is added or taken out, with its bonds.", "film's_making": "The film is modelled by 6 cubic, periodic and stoichiometric cells of 168 atoms, with no surface and no hydrogen of their own. A learned potential cooled each from a melt, at 10 K/ps from 1,900 to 700 K, at no pressure. 2 more of this film's cells were dropped for beginning to crystallise. r²SCAN relaxed the cells to zero pressure, though a cube keeps a shear stress of about 1 GPa, and aged them: it put a vacancy (neutral, and +2) or a proton at each O, or a hydride beside each metal atom, relaxed, undid that and relaxed again, and kept any form that was over 0.04 eV lower with no O–O or metal–metal bond. A wider search can still find lower ones. A sputtered or ALD film isn't made so, and its structure may differ.", "known_errors": "At 30 sites of ten such defects in three compositions, r²SCAN's search was repeated with up to twice the starts and other random shakes. Of their 55 forms, 51 kept their energy within 0.05 eV. The other four differed by 0.3 to 0.5 eV (20 to 35% of r²SCAN's mean gap), two each way, so a search can miss a lower form. In cells four times as large, relaxed again in r²SCAN at the lower cutoff and with no new search, 55 formation energies moved by 0.13 eV, and 39 levels by 0.12 (root mean squares; both about 9% of that gap). Those of charged added O, of two holes and of two trapped electrons moved by up to 0.5. At the same structures, 16 r²SCAN levels differed in VASP by 0.04 eV, and 47 formation energies by 0.08 (root mean squares; 3 and 6% of that gap).", "lab_check": "No energy or level of this defect in an amorphous film was compared with a measurement, so those and their trends with composition are unchecked. In crystals, the enthalpies of making ZnCl₂, GaCl₃ and InCl₃ from their metals' oxides and Cl₂, with O₂ given off, were compared with measured ones, at 298 K and with r²SCAN's harmonic modes. HSE06's were 0.06 eV off for each Cl (a root mean square; 25% of these small enthalpies), within our bar of 0.2 eV, r²SCAN's 28%, DD-PBE0's 24% and HISS's 9%. HSE06's changes between metals were off by 12% of the measured changes, within our bar of 50%. None has dispersion, which would lower these open crystals, so errors may cancel there. HSE06's gap of amorphous InGaZnO₄ is 21% under measured ones, and DD-PBE0's and HISS's are 8 to 9% over.", "cell": {"atoms": "In40 Ga8 Zn24 O96", "side_Å": 12.89, "film's_density_g/cm³": 6.31}, "site": "cell 1, site 163, an O that was chosen at random, apart from its cell's others", "cell's_gap_eV": {"r²SCAN": 1.08, "HSE06": 2.11, "DD-PBE0": 2.85, "HISS": 3.04, "HSE06, relaxed": 2.16}, "calculated_static_permittivity_in_the_correction": 14.3, "charges": [{"charge": "−1", "starting_structures": "45", "it_is": "a chloride ion", "its_anions": [{"atom": "Cl", "its_metals_(and_how_many_O_each_has)": "In at 2.38 Å (5 O), Zn at 2.50 Å (4 O), Ga at 2.67 Å (4 O)", "Bader_charge_e": -0.66}], "from_the_chosen_site_Å": 4.92, "film's_change": {"furthest_move": "O by 0.58 Å", "move_over_0.5_Å": "2 O and 1 Zn", "bonds_broken": "1 In–O and 2 Zn–O", "bonds_made": "3 In–O and 2 Zn–O"}, "atoms_within_3.5_Å_xyz": "Cl 0.00 0.00 0.00; In -0.47 -0.55 -2.27; Zn 2.17 -1.00 0.75; O -0.35 0.78 2.46; Ga 0.96 1.81 1.71; O 0.94 -2.19 1.76; O -1.14 -2.42 -1.29; O -1.50 1.50 -2.09; O 1.15 0.90 -2.66; O 2.55 0.82 1.63; Zn -2.40 2.00 -0.45; O 0.86 3.03 0.27; O 2.69 -1.38 -1.10; In -0.80 -3.08 0.75; In 0.29 2.81 -1.74", "its_own_atoms'_wavenumbers_cm⁻¹": [356, 186, 139], "formation_energy_eV": {"r²SCAN": -0.64, "HSE06": -0.43, "DD-PBE0": -0.78, "HISS": -1.0, "HSE06, relaxed": -0.46}, "of_which_the_images'_correction_in_r²SCAN_eV": 0.09, "to_add_for_a_free_energy_eV": {"against": "1 bar of Cl₂", "100 °C": 0.35}}], "note_on_the_runs": "A run of rough relaxations has up to four, with the time of all and the steps of the longest.", "run_times": ["rough r²SCAN relaxations of a search, in our DFT code, 13 runs (168 to 169 atoms): 143 to 1,086 s each on 4 vCPUs (AMD EPYC, Intel Xeon).", "relaxations with a learned potential, and not DFT (169 atoms): 8 s on one shared H100.", "r²SCAN relaxation and single point, in our DFT code, 2 runs (168 to 169 atoms): 200 to 409 s each on 8 vCPUs (AMD EPYC, Intel Xeon).", "single points in HSE06, DD-PBE0, HISS, with the search for lower states, in our DFT code (169 atoms): 109 s on one H100.", "HSE06 relaxation and single point, in our DFT code (169 atoms): 24 s on one H100.", "r²SCAN force constants by finite differences, in our DFT code, 2 runs (168 to 169 atoms): 179 to 265 s each on 8 vCPUs (AMD EPYC).", "the molecule Cl₂ in each method, with its modes, in our DFT code (2 atoms): 215 s on 8 vCPUs (AMD EPYC 9755).", "rough r²SCAN relaxations of a search, in our DFT code (168 atoms): 58 s on 8 vCPUs (AMD EPYC).", "r²SCAN relaxation and single point, in our DFT code (168 atoms): 18 s on one H200.", "single points in HSE06, DD-PBE0, HISS, with the search for lower states, in our DFT code (168 atoms): 40 s on one H200.", "HSE06 relaxation and single point, in our DFT code (168 atoms): 23 s on one H200.", "single points in r²SCAN, HSE06, DD-PBE0, HISS, with the search for lower states, in our DFT code (168 atoms): 125 s on one H100.", "single points in HSE06, with the search for lower states, in our DFT code (168 atoms): 44 s on one H200."]}